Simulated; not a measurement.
{"formula": "Sr2GeS8O28", "space_group": "P2_1/c", "property": "band gap under pressure", "method": {"name": "r²SCAN, from cells of slightly less and more volume with the shape and atoms relaxed, at 0 K", "program": "dft", "known_error": "In our tests of r²SCAN on nine mostly stiff crystals without moments, the gap's dE/d ln V was on average 1.0 eV from the measured one and its dE/dP 7 meV per GPa, though a soft crystal's error per GPa can be many times that."}, "notes": ["The remaining notes are on the crystal's structure and ground state.", "The gap in r²SCAN is typically 20 to 30% too narrow, by our tests."], "caution": "Some of these results are doubtful; see the notes after them.", "values": {"gap_slope_with_pressure_meV_per_GPa": 40.7, "gap_slope_with_log_volume_eV": -0.96, "least_direct_gap_slope_with_log_volume_eV": -0.96, "hydrostatic_bulk_modulus_GPa": 23.5}, "structure": {"cell": {"a": 7.005, "b": 13.101, "c": 13.39, "beta": 114.04}, "sites": [["Sr", "4e", 0.3555, 0.1359, 0.6589], ["Ge", "2a", 0, 0, 0], ["S", "4e", 0.1246, 0.7201, 0.5883], ["S", "4e", 0.1853, 0.5284, 0.895], ["S", "4e", 0.2654, 0.0833, 0.2291], ["S", "4e", 0.2801, 0.1505, 0.9397], ["O", "4e", 0.0354, 0.6972, 0.0147], ["O", "4e", 0.0368, 0.0431, 0.6578], ["O", "4e", 0.0439, 0.1865, 0.8614], ["O", "4e", 0.081, 0.0223, 0.1492], ["O", "4e", 0.1419, 0.6258, 0.5276], ["O", "4e", 0.2188, 0.0826, 0.3336], ["O", "4e", 0.2489, 0.1885, 0.1977], ["O", "4e", 0.2457, 0.0604, 0.0013], ["O", "4e", 0.2661, 0.0063, 0.5062], ["O", "4e", 0.3079, 0.6037, 0.8695], ["O", "4e", 0.311, 0.7364, 0.6838], ["O", "4e", 0.3631, 0.1196, 0.8637], ["O", "4e", 0.3821, 0.2313, 0.0139], ["O", "4e", 0.4583, 0.0323, 0.2492]], "relaxed_in": "r²SCAN", "starting_structure": "a calculated one from the Materials Project"}, "ground_state": {"method": "r²SCAN", "program": "dft", "energy_above_hull_meV_per_atom": 0, "band_gap_eV": 4.48, "magnetic_order": "none"}, "notes_on_the_results": {"notes": ["With 2% less and more volume (steps of 0.02 in ln V), and the shape and atoms relaxed, the pressure changes by +0.50 and −0.44 GPa, which is a bulk modulus of 23.5 GPa. Each 1% of volume changes a by 0.39%, b by 0.30% and c by 0.23%, and the angles too.", "The r²SCAN gap changes by +19 meV when squeezed and by −19 meV when stretched, so dE/d ln V is −0.96 eV and dE/dP is 40.7 meV per GPa.", "The gap stays direct, so the least direct gap has nearly the same slope.", "A slope of under 1 eV in the volume is within the method's error, so even its sign is unsure."]}, "run_times": {"this_property": ["r²SCAN relaxation in a fixed cell, 7 runs (78 atoms, 45 k-points): from 65 s (2 steps) to 2.8 min (8 steps) on 16 vCPUs (AMD EPYC), summing to 13 min.", "r²SCAN single point with band energies, 3 runs (78 atoms, 12 k-points, bands at 27 k-points): 33 to 39 s each on 16 vCPUs (AMD EPYC), summing to 1.9 min.", "Together these used 4.1 vCPU-hours."]}}